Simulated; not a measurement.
{"material": "amorphous Hf₀.₉Ca₀.₁O₁.₉ on InAlAs₂", "family": "amorphous insulators on silicon, germanium and other cubic channels", "design": {"channel": "InAlAs2", "host": "Hf", "guest": "Ca", "share": 0.1, "nitrogen": 0}, "what": "one periodic stack of amorphous Hf₀.₉Ca₀.₁O₁.₉ and InAlAs₂(001), with two interfaces", "formula": "Al24Ca5Hf43In24As40O103", "method": "A stack is periodic, with two abrupt interfaces on InAlAs₂(001), and has no native oxide, interlayer, hydrogen or fixed charge. Both of the channel's faces end in Al and In. The insulator has just enough extra anions to take the electrons of the faces' cut bonds. The channel is an unstrained, ordered cell of eight atoms, and not a random alloy. The insulator was melted and quenched between the faces by the learned potential PET-MAD, with every mass set to 25 u, under restraints that keep the channel whole, its back bonds free of anions, the anions apart and the film unpolarised. Then r²SCAN relaxed it for up to about eight steps at one k-point, with the channel's inner planes held, and lined up the two sides by the potentials at their atoms. The insulator's edges are medians over 6 cells of the glass alone, which PET-MAD quenched and r²SCAN relaxed. They are from PBE0 with 1/ε∞ of exact exchange, in one snapshot of PET-MAD's zero-point and 300 K vibrations. The channel's edges are HSE06's at r²SCAN's lattice, with the valence edge raised as spin–orbit coupling raises r²SCAN's. The code is our DFT code, but for the channel's lattice and spin–orbit shift and the glass's ε∞, which are VASP's.", "check_against_measurements": {"summary": "This method failed its check, against internal photoemission from one group on 12 channels and photoemission from seven groups on silicon. Between channels, a change in the insulator's conduction edge over the channel's valence edge was 0.68 eV off (root mean square), where 0.5 was allowed and predicting no change gives 0.70. A change of insulator was 0.69 eV off for electrons, against 0.64, and 0.87 for holes, against 0.92. Without silica, both were about twice as far off as predicting no change. Against internal photoemission, the conduction edges of insulators other than silica lay 0.5 eV too low on silicon, on average, and 0.5 eV too high on germanium. Barriers for holes were 0.7 eV too high on average, and Al₂O₃'s and HfO₂'s on silicon 0.9 to 2.3 eV too high. Nine of the alloy channels weren't compared, SiGe among them. The channel's gap, which the barrier for electrons subtracts, is unchecked, as are the density, the permittivity and the bonds.", "properties": {}}, "caveats": ["The potential feels no long-range field, and it sets where the ions near the interface end up, and so the interface's dipole. Melting eight pairs again in r²SCAN moved their mean barriers by up to 0.7 eV, and the standard errors leave that out.", "A stack has a gap if r²SCAN gives it over 0.3 eV at its one k-point. The others are averaged in, and the mean is unsound if they are the majority.", "By our own rule, a cell is partly crystallised if its cations' strongest Bragg peak is over half a perfect crystal's. Glassy ones have 0.15 to 0.4 of it, and some lie between.", "The hybrid's gaps of these glasses can miss those of real films by about 2 eV either way. Silica's is 9.9 eV against a measured 8.9 (Afanas'ev and Stesmans, 2000)."], "this_stack": {"electron_barrier_ev": 2.159, "hole_barrier_ev": 2.715, "r2scan_gap_at_one_k_point_ev": 1.91}, "mean_of_all_stacks": {"electron_barrier_ev": 2.004, "hole_barrier_ev": 2.871, "percent_with_a_gap": 100.0}, "partly_crystallised": false, "strongest_bragg_peak_of_the_cations": 0.266, "mean_atom_of_the_channel_faces": {"bonds_to_insulator_anions": 2.062, "bonds_to_insulator_cations": 0.062, "bonds_along_the_face": 0.0, "share_with_under_four_bonds": 0.0}, "largest_force_left_ev_angstrom": 0.062, "quench_ps": 13.8, "structure_from_learned_potential": {"lattice_angstrom": [[11.771, 0.0, 0.0], [0.0, 11.771, 0.0], [0.0, 0.0, 31.234]], "sites_fractional": [["Al", 0.0179, 0.0127, 0.4844], ["In", 0.2443, 0.2104, 0.4878], ["Al", 0.0404, 0.506, 0.4693], ["In", 0.2564, 0.7309, 0.4572], ["Al", 0.5095, 0.016, 0.4675], ["In", 0.7401, 0.2046, 0.4713], ["Al", 0.5166, 0.5261, 0.4723], ["In", 0.7442, 0.736, 0.4633], ["As", 0.1283, 0.3542, 0.4275], ["As", 0.375, 0.127, 0.4251], ["As", 0.1114, 0.8776, 0.4288], ["As", 0.3963, 0.61, 0.4145], ["As", 0.6232, 0.3747, 0.4312], ["As", 0.9013, 0.1153, 0.4272], ["As", 0.6076, 0.8714, 0.4206], ["As", 0.9008, 0.622, 0.4247], ["Al", 0.0039, 0.2505, 0.3785], ["In", 0.2467, 0.9994, 0.378], ["Al", 0.0025, 0.7545, 0.3773], ["In", 0.2425, 0.4866, 0.376], ["Al", 0.4995, 0.2534, 0.3807], ["In", 0.7522, 0.0004, 0.3778], ["Al", 0.5002, 0.7499, 0.3732], ["In", 0.7512, 0.4973, 0.3792], ["As", 0.1142, 0.125, 0.3298], ["As", 0.3858, 0.375, 0.3298], ["As", 0.1142, 0.625, 0.3298], ["As", 0.3858, 0.875, 0.3298], ["As", 0.6142, 0.125, 0.3298], ["As", 0.8858, 0.375, 0.3298], ["As", 0.6142, 0.625, 0.3298], ["As", 0.8858, 0.875, 0.3298], ["Al", 0.0, 0.0, 0.2826], ["In", 0.25, 0.25, 0.2826], ["Al", 0.0, 0.5, 0.2826], ["In", 0.25, 0.75, 0.2826], ["Al", 0.5, 0.0, 0.2826], ["In", 0.75, 0.25, 0.2826], ["Al", 0.5, 0.5, 0.2826], ["In", 0.75, 0.75, 0.2826], ["As", 0.1142, 0.375, 0.2355], ["As", 0.3858, 0.125, 0.2355], ["As", 0.1142, 0.875, 0.2355], ["As", 0.3858, 0.625, 0.2355], ["As", 0.6142, 0.375, 0.2355], ["As", 0.8858, 0.125, 0.2355], ["As", 0.6142, 0.875, 0.2355], ["As", 0.8858, 0.625, 0.2355], ["Al", 0.0, 0.25, 0.1884], ["In", 0.25, 0.0, 0.1884], ["Al", 0.0, 0.75, 0.1884], ["In", 0.25, 0.5, 0.1884], ["Al", 0.5, 0.25, 0.1884], ["In", 0.75, 0.0, 0.1884], ["Al", 0.5, 0.75, 0.1884], ["In", 0.75, 0.5, 0.1884], ["As", 0.1142, 0.125, 0.1413], ["As", 0.3858, 0.375, 0.1413], ["As", 0.1142, 0.625, 0.1413], ["As", 0.3858, 0.875, 0.1413], ["As", 0.6142, 0.125, 0.1413], ["As", 0.8858, 0.375, 0.1413], ["As", 0.6142, 0.625, 0.1413], ["As", 0.8858, 0.875, 0.1413], ["Al", 0.9958, 0.0004, 0.091], ["In", 0.2446, 0.2554, 0.0941], ["Al", 0.0022, 0.4992, 0.0942], ["In", 0.2511, 0.751, 0.0879], ["Al", 0.4941, 0.003, 0.0966], ["In", 0.7527, 0.252, 0.0922], ["Al", 0.4929, 0.5059, 0.0927], ["In", 0.7526, 0.7529, 0.0953], ["As", 0.118, 0.3833, 0.044], ["As", 0.3733, 0.1176, 0.0511], ["As", 0.0997, 0.8722, 0.0391], ["As", 0.4026, 0.6363, 0.0376], ["As", 0.6037, 0.3745, 0.0465], ["As", 0.8923, 0.1339, 0.0407], ["As", 0.625, 0.8949, 0.0517], ["As", 0.8883, 0.6259, 0.0491], ["Al", 0.0257, 0.2499, 0.9917], ["In", 0.226, 0.0188, 0.9977], ["Al", 0.0013, 0.717, 0.9912], ["In", 0.2625, 0.4962, 0.9944], ["Al", 0.4844, 0.2411, 0.0033], ["In", 0.7147, 0.0481, 0.0001], ["Al", 0.5529, 0.7808, 0.9945], ["In", 0.7159, 0.5365, 0.0099], ["O", 0.839, 0.9473, 0.841], ["O", 0.3062, 0.1364, 0.7144], ["O", 0.6286, 0.1038, 0.8671], ["O", 0.8401, 0.4568, 0.637], ["O", 0.1675, 0.4343, 0.6513], ["O", 0.1032, 0.0476, 0.8157], ["O", 0.4492, 0.9344, 0.742], ["O", 0.6968, 0.6377, 0.816], ["O", 0.8123, 0.8485, 0.7666], ["O", 0.0018, 0.5811, 0.6465], ["Hf", 0.6193, 0.6201, 0.7114], ["Hf", 0.9657, 0.8453, 0.8943], ["O", 0.0538, 0.0136, 0.7283], ["O", 0.449, 0.9188, 0.8711], ["Hf", 0.3507, 0.5619, 0.7529], ["O", 0.9107, 0.7471, 0.9477], ["O", 0.6197, 0.0683, 0.7528], ["O", 0.1962, 0.1958, 0.6298], ["Hf", 0.3783, 0.79, 0.7031], ["Hf", 0.635, 0.895, 0.738], ["Hf", 0.5946, 0.3568, 0.7562], ["O", 0.935, 0.3142, 0.9567], ["O", 0.9702, 0.2416, 0.6825], ["O", 0.8648, 0.6064, 0.5731], ["O", 0.4514, 0.4074, 0.8681], ["O", 0.9909, 0.4255, 0.7249], ["O", 0.3106, 0.0444, 0.9379], ["O", 0.3031, 0.981, 0.5894], ["Hf", 0.1253, 0.424, 0.7645], ["O", 0.4811, 0.8061, 0.6538], ["O", 0.2612, 0.9155, 0.6881], ["Hf", 0.1652, 0.617, 0.6271], ["Hf", 0.675, 0.4186, 0.6372], ["O", 0.8303, 0.0794, 0.7061], ["O", 0.1294, 0.5141, 0.5718], ["Ca", 0.04, 0.2399, 0.8418], ["O", 0.0846, 0.9849, 0.6431], ["O", 0.0287, 0.8361, 0.8308], ["O", 0.4684, 0.9437, 0.5156], ["Hf", 0.2777, 0.0543, 0.6473], ["O", 0.1483, 0.1804, 0.9716], ["O", 0.6277, 0.9862, 0.6771], ["O", 0.6046, 0.4419, 0.6946], ["O", 0.5585, 0.7609, 0.5808], ["O", 0.1008, 0.2438, 0.7633], ["O", 0.6704, 0.8085, 0.8911], ["Hf", 0.9955, 0.4108, 0.6621], ["Hf", 0.8014, 0.0734, 0.8844], ["O", 0.9385, 0.0012, 0.9125], ["O", 0.3624, 0.5313, 0.8163], ["Hf", 0.8269, 0.5155, 0.81], ["O", 0.6662, 0.3158, 0.9074], ["O", 0.4308, 0.1121, 0.6334], ["O", 0.3103, 0.6158, 0.5907], ["O", 0.9361, 0.7643, 0.6796], ["O", 0.6346, 0.9935, 0.5871], ["O", 0.9082, 0.3656, 0.7969], ["O", 0.1279, 0.0868, 0.5079], ["O", 0.4301, 0.6104, 0.6949], ["O", 0.7061, 0.8409, 0.5164], ["Hf", 0.271, 0.5458, 0.5341], ["Hf", 0.2028, 0.677, 0.9184], ["O", 0.5285, 0.5206, 0.7642], ["O", 0.8555, 0.0722, 0.6112], ["O", 0.5386, 0.7501, 0.7428], ["Hf", 0.5014, 0.7648, 0.8989], ["O", 0.443, 0.1805, 0.8983], ["O", 0.3631, 0.7045, 0.513], ["O", 0.7408, 0.2813, 0.7368], ["O", 0.5142, 0.8746, 0.9528], ["O", 0.8716, 0.2254, 0.8778], ["O", 0.7869, 0.5092, 0.9508], ["O", 0.3539, 0.3621, 0.6095], ["O", 0.7931, 0.8206, 0.6059], ["Hf", 0.8929, 0.7159, 0.74], ["O", 0.7073, 0.0204, 0.9348], ["Hf", 0.457, 0.0613, 0.5721], ["Hf", 0.4475, 0.3363, 0.5593], ["Ca", 0.1219, 0.9299, 0.5725], ["O", 0.1297, 0.8312, 0.9105], ["O", 0.0089, 0.3353, 0.5994], ["Ca", 0.4799, 0.6175, 0.6198], ["O", 0.1592, 0.5899, 0.4865], ["O", 0.3731, 0.1802, 0.5384], ["O", 0.9052, 0.1228, 0.7894], ["Hf", 0.2944, 0.2166, 0.9341], ["Hf", 0.7294, 0.1807, 0.5831], ["O", 0.3239, 0.7378, 0.7634], ["Hf", 0.1814, 0.0966, 0.76], ["O", 0.8383, 0.5004, 0.8729], ["Hf", 0.9084, 0.2507, 0.7493], ["O", 0.6557, 0.4084, 0.817], ["O", 0.6771, 0.6059, 0.6453], ["O", 0.1757, 0.6229, 0.8578], ["O", 0.7753, 0.3373, 0.5665], ["Hf", 0.8227, 0.3666, 0.914], ["O", 0.4341, 0.4702, 0.5149], ["O", 0.9528, 0.4413, 0.5057], ["O", 0.2528, 0.3623, 0.5339], ["O", 0.3777, 0.3159, 0.9753], ["O", 0.5944, 0.6025, 0.8938], ["O", 0.7024, 0.7809, 0.6912], ["Hf", 0.4511, 0.1137, 0.7561], ["Hf", 0.4248, 0.8496, 0.8045], ["O", 0.5653, 0.2099, 0.5693], ["O", 0.5972, 0.6439, 0.4892], ["Hf", 0.9525, 0.0841, 0.6634], ["Ca", 0.2403, 0.977, 0.8709], ["Hf", 0.9664, 0.9614, 0.7899], ["O", 0.5584, 0.4431, 0.5934], ["O", 0.3609, 0.7096, 0.926], ["Hf", 0.5225, 0.7793, 0.5224], ["O", 0.1388, 0.4072, 0.8264], ["O", 0.2254, 0.2809, 0.883], ["Hf", 0.6336, 0.8588, 0.6331], ["Hf", 0.8456, 0.6616, 0.6315], ["O", 0.4778, 0.7121, 0.8362], ["O", 0.6955, 0.2452, 0.6446], ["O", 0.055, 0.7997, 0.749], ["O", 0.1235, 0.6443, 0.9747], ["O", 0.6543, 0.686, 0.9737], ["Hf", 0.5379, 0.5436, 0.8354], ["Hf", 0.5574, 0.2696, 0.8625], ["O", 0.2477, 0.4992, 0.9257], ["O", 0.2627, 0.8384, 0.8266], ["O", 0.2219, 0.7029, 0.6817], ["O", 0.8572, 0.7238, 0.8694], ["O", 0.1755, 0.5857, 0.7649], ["Hf", 0.6729, 0.1434, 0.6974], ["O", 0.327, 0.0631, 0.7961], ["O", 0.7753, 0.5867, 0.7368], ["O", 0.2837, 0.4084, 0.7373], ["Hf", 0.2708, 0.4481, 0.8647], ["O", 0.7856, 0.1013, 0.5301], ["Hf", 0.9085, 0.4445, 0.5649], ["Hf", 0.1492, 0.726, 0.8043], ["Hf", 0.1829, 0.3398, 0.5953], ["O", 0.5066, 0.2463, 0.7962], ["Hf", 0.756, 0.6506, 0.9157], ["Hf", 0.7335, 0.8039, 0.8318], ["Hf", 0.7992, 0.9381, 0.5545], ["Ca", 0.3498, 0.3067, 0.6793], ["O", 0.604, 0.887, 0.8036], ["O", 0.5563, 0.1333, 0.9753], ["O", 0.9548, 0.9316, 0.5261], ["O", 0.5179, 0.2377, 0.7134], ["O", 0.5938, 0.1251, 0.4802], ["O", 0.9496, 0.6215, 0.7899], ["Hf", 0.5319, 0.0358, 0.918], ["O", 0.106, 0.7734, 0.6164], ["Hf", 0.1027, 0.8352, 0.6812]]}, "structure_after_r2scan": {"lattice_angstrom": [[11.771, 0.0, 0.0], [0.0, 11.771, 0.0], [0.0, 0.0, 31.234]], "sites_fractional": [["Al", 0.0107, 0.0146, 0.4849], ["In", 0.2344, 0.2137, 0.4892], ["Al", 0.0254, 0.5113, 0.4704], ["In", 0.2468, 0.7312, 0.4584], ["Al", 0.5027, 0.0173, 0.4675], ["In", 0.7332, 0.2039, 0.4722], ["Al", 0.505, 0.5288, 0.4727], ["In", 0.7337, 0.7378, 0.4646], ["As", 0.1184, 0.3566, 0.4299], ["As", 0.369, 0.1312, 0.4259], ["As", 0.1064, 0.8789, 0.4291], ["As", 0.3878, 0.6135, 0.415], ["As", 0.6164, 0.3747, 0.4327], ["As", 0.8952, 0.1168, 0.4275], ["As", 0.602, 0.8726, 0.4205], ["As", 0.8915, 0.6268, 0.4252], ["Al", 0.0009, 0.2488, 0.3787], ["In", 0.2461, 0.9988, 0.3783], ["Al", 0.0001, 0.7537, 0.3774], ["In", 0.2388, 0.4831, 0.3769], ["Al", 0.4971, 0.2525, 0.3808], ["In", 0.7506, 0.9991, 0.3779], ["Al", 0.4972, 0.748, 0.3732], ["In", 0.7477, 0.4953, 0.3799], ["As", 0.1142, 0.125, 0.3298], ["As", 0.3858, 0.375, 0.3298], ["As", 0.1142, 0.625, 0.3298], ["As", 0.3858, 0.875, 0.3298], ["As", 0.6142, 0.125, 0.3298], ["As", 0.8858, 0.375, 0.3298], ["As", 0.6142, 0.625, 0.3298], ["As", 0.8858, 0.875, 0.3298], ["Al", 0.0, 0.0, 0.2826], ["In", 0.25, 0.25, 0.2826], ["Al", 0.0, 0.5, 0.2826], ["In", 0.25, 0.75, 0.2826], ["Al", 0.5, 0.0, 0.2826], ["In", 0.75, 0.25, 0.2826], ["Al", 0.5, 0.5, 0.2826], ["In", 0.75, 0.75, 0.2826], ["As", 0.1142, 0.375, 0.2355], ["As", 0.3858, 0.125, 0.2355], ["As", 0.1142, 0.875, 0.2355], ["As", 0.3858, 0.625, 0.2355], ["As", 0.6142, 0.375, 0.2355], ["As", 0.8858, 0.125, 0.2355], ["As", 0.6142, 0.875, 0.2355], ["As", 0.8858, 0.625, 0.2355], ["Al", 0.0, 0.25, 0.1884], ["In", 0.25, 0.0, 0.1884], ["Al", 0.0, 0.75, 0.1884], ["In", 0.25, 0.5, 0.1884], ["Al", 0.5, 0.25, 0.1884], ["In", 0.75, 0.0, 0.1884], ["Al", 0.5, 0.75, 0.1884], ["In", 0.75, 0.5, 0.1884], ["As", 0.1142, 0.125, 0.1413], ["As", 0.3858, 0.375, 0.1413], ["As", 0.1142, 0.625, 0.1413], ["As", 0.3858, 0.875, 0.1413], ["As", 0.6142, 0.125, 0.1413], ["As", 0.8858, 0.375, 0.1413], ["As", 0.6142, 0.625, 0.1413], ["As", 0.8858, 0.875, 0.1413], ["Al", 0.9972, 0.9973, 0.0916], ["In", 0.2473, 0.2528, 0.0943], ["Al", 0.0039, 0.4985, 0.0939], ["In", 0.2517, 0.7485, 0.0881], ["Al", 0.4959, 0.0016, 0.0962], ["In", 0.7546, 0.2493, 0.0929], ["Al", 0.4949, 0.5048, 0.0927], ["In", 0.7538, 0.751, 0.0949], ["As", 0.1254, 0.3853, 0.045], ["As", 0.3725, 0.1127, 0.0504], ["As", 0.0991, 0.8671, 0.0395], ["As", 0.403, 0.6341, 0.0376], ["As", 0.6039, 0.3689, 0.047], ["As", 0.8949, 0.1307, 0.0428], ["As", 0.6265, 0.8936, 0.0518], ["As", 0.8879, 0.6222, 0.0483], ["Al", 0.0299, 0.2498, 0.9963], ["In", 0.2205, 0.0168, 0.9978], ["Al", 0.0023, 0.7135, 0.9907], ["In", 0.281, 0.4783, 0.9935], ["Al", 0.4879, 0.2335, 0.0034], ["In", 0.7203, 0.0443, 0.0006], ["Al", 0.5475, 0.7787, 0.9961], ["In", 0.7195, 0.5258, 0.0092], ["O", 0.8457, 0.926, 0.8413], ["O", 0.3199, 0.1371, 0.7177], ["O", 0.6378, 0.0994, 0.8671], ["O", 0.8396, 0.4669, 0.6424], ["O", 0.1598, 0.4455, 0.6547], ["O", 0.1151, 0.0237, 0.8124], ["O", 0.459, 0.9285, 0.7404], ["O", 0.7078, 0.6193, 0.8124], ["O", 0.8191, 0.8276, 0.7666], ["O", 0.9979, 0.5961, 0.6631], ["Hf", 0.6199, 0.6159, 0.7085], ["Hf", 0.9669, 0.8308, 0.8914], ["O", 0.0486, 0.998, 0.7276], ["O", 0.455, 0.9165, 0.8711], ["Hf", 0.3633, 0.5572, 0.7519], ["O", 0.9062, 0.7478, 0.9491], ["O", 0.6272, 0.0617, 0.7532], ["O", 0.2021, 0.2026, 0.6354], ["Hf", 0.3751, 0.7937, 0.7028], ["Hf", 0.6397, 0.8898, 0.736], ["Hf", 0.6018, 0.3514, 0.7566], ["O", 0.9303, 0.3136, 0.9651], ["O", 0.9692, 0.2394, 0.682], ["O", 0.8689, 0.6188, 0.5838], ["O", 0.4573, 0.402, 0.8684], ["O", 0.002, 0.4057, 0.73], ["O", 0.2972, 0.0373, 0.937], ["O", 0.2996, 0.9879, 0.5898], ["Hf", 0.1529, 0.3993, 0.7594], ["O", 0.4656, 0.8227, 0.6521], ["O", 0.2552, 0.9304, 0.697], ["Hf", 0.1509, 0.6239, 0.6298], ["Hf", 0.6769, 0.4231, 0.6338], ["O", 0.8375, 0.082, 0.71], ["O", 0.1031, 0.5269, 0.5747], ["Ca", 0.0462, 0.2319, 0.8405], ["O", 0.0904, 0.9945, 0.6427], ["O", 0.0342, 0.815, 0.8292], ["O", 0.4577, 0.9471, 0.5156], ["Hf", 0.278, 0.0555, 0.6478], ["O", 0.1503, 0.1808, 0.9746], ["O", 0.6314, 0.9899, 0.6765], ["O", 0.6114, 0.4366, 0.6945], ["O", 0.5446, 0.7653, 0.58], ["O", 0.1119, 0.2195, 0.7612], ["O", 0.6723, 0.8097, 0.8906], ["Hf", 0.989, 0.4169, 0.6671], ["Hf", 0.8116, 0.0622, 0.8828], ["O", 0.9479, 0.9875, 0.91], ["O", 0.3732, 0.5291, 0.8161], ["Hf", 0.8409, 0.4918, 0.8168], ["O", 0.6732, 0.3116, 0.9079], ["O", 0.4293, 0.1187, 0.633], ["O", 0.2952, 0.6107, 0.5929], ["O", 0.9292, 0.7952, 0.682], ["O", 0.6258, 0.0027, 0.5856], ["O", 0.909, 0.3426, 0.7993], ["O", 0.1214, 0.0867, 0.5095], ["O", 0.4337, 0.614, 0.6936], ["O", 0.6972, 0.8455, 0.517], ["Hf", 0.2536, 0.5489, 0.5358], ["Hf", 0.2066, 0.6644, 0.9188], ["O", 0.5393, 0.5171, 0.7638], ["O", 0.847, 0.0779, 0.6131], ["O", 0.5458, 0.7442, 0.7428], ["Hf", 0.5026, 0.7623, 0.8981], ["O", 0.4508, 0.1738, 0.9013], ["O", 0.3497, 0.7076, 0.5151], ["O", 0.7483, 0.2775, 0.7391], ["O", 0.5188, 0.8712, 0.9529], ["O", 0.8843, 0.2123, 0.8829], ["O", 0.7835, 0.5088, 0.9477], ["O", 0.3516, 0.3676, 0.6114], ["O", 0.782, 0.8304, 0.6061], ["Hf", 0.9138, 0.7023, 0.7401], ["O", 0.7194, 0.0176, 0.935], ["Hf", 0.4534, 0.0701, 0.5705], ["Hf", 0.4409, 0.345, 0.5597], ["Ca", 0.1184, 0.9325, 0.5718], ["O", 0.1284, 0.8148, 0.9091], ["O", 0.0059, 0.3422, 0.6048], ["Ca", 0.4701, 0.6188, 0.6187], ["O", 0.1451, 0.5939, 0.4878], ["O", 0.3659, 0.1891, 0.5379], ["O", 0.9138, 0.109, 0.794], ["Hf", 0.2965, 0.2085, 0.9343], ["Hf", 0.7253, 0.1908, 0.5838], ["O", 0.3285, 0.7332, 0.7634], ["Hf", 0.1919, 0.0685, 0.7561], ["O", 0.8881, 0.4662, 0.8743], ["Hf", 0.916, 0.2345, 0.7502], ["O", 0.6631, 0.3995, 0.819], ["O", 0.6613, 0.6039, 0.6425], ["O", 0.1821, 0.6037, 0.858], ["O", 0.7735, 0.3518, 0.5747], ["Hf", 0.8325, 0.3557, 0.917], ["O", 0.4185, 0.4749, 0.5146], ["O", 0.9395, 0.4536, 0.5089], ["O", 0.2366, 0.3709, 0.539], ["O", 0.3799, 0.3109, 0.9764], ["O", 0.6004, 0.6026, 0.8936], ["O", 0.6892, 0.782, 0.6841], ["Hf", 0.4606, 0.1079, 0.7582], ["Hf", 0.4304, 0.8481, 0.8035], ["O", 0.5604, 0.2193, 0.5688], ["O", 0.5869, 0.6453, 0.4902], ["Hf", 0.9501, 0.0833, 0.6628], ["Ca", 0.2404, 0.9609, 0.871], ["Hf", 0.971, 0.9473, 0.79], ["O", 0.5518, 0.4478, 0.5921], ["O", 0.3635, 0.7067, 0.9266], ["Hf", 0.5099, 0.7819, 0.5219], ["O", 0.1616, 0.3863, 0.8209], ["O", 0.2278, 0.2753, 0.8847], ["Hf", 0.6217, 0.8672, 0.6306], ["Hf", 0.8332, 0.6743, 0.6424], ["O", 0.4903, 0.7098, 0.8353], ["O", 0.6879, 0.2474, 0.6456], ["O", 0.071, 0.7843, 0.7487], ["O", 0.1204, 0.6383, 0.9734], ["O", 0.6527, 0.6847, 0.9776], ["Hf", 0.5474, 0.5404, 0.8353], ["Hf", 0.5642, 0.2655, 0.8638], ["O", 0.2575, 0.4899, 0.9259], ["O", 0.2736, 0.8156, 0.8309], ["O", 0.224, 0.7158, 0.6802], ["O", 0.8526, 0.7042, 0.8708], ["O", 0.1877, 0.5677, 0.764], ["Hf", 0.6794, 0.1431, 0.6978], ["O", 0.3388, 0.0328, 0.7957], ["O", 0.7939, 0.6053, 0.7137], ["O", 0.3119, 0.3994, 0.7344], ["Hf", 0.2789, 0.4417, 0.8633], ["O", 0.7853, 0.1123, 0.5315], ["Hf", 0.9159, 0.4631, 0.5698], ["Hf", 0.163, 0.7101, 0.8039], ["Hf", 0.1794, 0.3446, 0.6017], ["O", 0.5119, 0.2403, 0.7979], ["Hf", 0.7544, 0.6626, 0.9222], ["Hf", 0.7343, 0.7871, 0.8297], ["Hf", 0.7909, 0.9427, 0.5548], ["Ca", 0.3777, 0.2942, 0.677], ["O", 0.6108, 0.8801, 0.8024], ["O", 0.5636, 0.1266, 0.9763], ["O", 0.947, 0.9347, 0.5268], ["O", 0.5296, 0.2314, 0.7156], ["O", 0.5891, 0.1215, 0.4837], ["O", 0.9488, 0.5999, 0.7892], ["Hf", 0.5446, 0.0296, 0.9169], ["O", 0.096, 0.7804, 0.6178], ["Hf", 0.0983, 0.8437, 0.682]]}, "definitions": "The barrier for holes is the channel's valence edge less the insulator's, and that for electrons is the insulator's conduction edge less the channel's. By our own rule, the glass's valence edge passes over one filled level for every 20 anions, which in oxides usually puts it 0.2 to 0.7 eV under the highest, and with nitrogen can put it further. Its conduction edge passes over up to as many empty levels that are spread over fewer than ten atoms.", "run_times": ["r²SCAN and HSE06 on the channel's crystal in our DFT code (8 atoms): 322 s on 16 vCPUs (Intel Xeon).", "melt, quench and vibrations of the glass with PET-MAD, 6 runs (99 atoms): 1,165 to 2,119 s each on 4 vCPUs (AMD EPYC, Intel Xeon).", "r²SCAN relaxation of the glass in our DFT code, 6 runs (99 atoms): 106 to 568 s each on 16 vCPUs (AMD EPYC, Intel Xeon).", "levels of the glass in our DFT code, once with HSE06 and twice with dielectric-dependent PBE0, 6 runs (99 atoms): 459 to 1,024 s each on 16 vCPUs (AMD EPYC, Intel Xeon).", "melt and quench of the insulator on the channel with PET-MAD, 10 runs (239 atoms): 712 to 2,001 s each on 16 vCPUs (AMD EPYC, Intel Xeon).", "r²SCAN relaxation of the stack in our DFT code, 10 runs (239 atoms): 328 to 1,523 s each on 16 vCPUs (AMD EPYC, Intel Xeon)."]}